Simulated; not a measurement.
{"formula": "BaIrSi", "space_group": "P4/nmm", "property": "magnetic ground state among collinear orders", "method": {"name": "r²SCAN+rVV10", "program": "dft", "known_error": "On metals with no moment on V to Ni or in an f shell in our tests, it told rightly whether a magnet has a net moment or is an antiferromagnet in 4 of 7, gave moments to 7 of 18 that have no magnetic order, and made weak magnets' moments several times too large. Its competing phases and elements may have used any of our builds. Put on one zero, their energies agreed within 0.13 meV per atom in nine of ten, but about one magnetic run in fifty ended in another state."}, "notes": ["The moments are spins alone, and a site's is that within a sphere whose radius is about 0.4 of its atom's shortest bond."], "caution": "Some of these results are doubtful; see the notes after them.", "structure": {"origin_choice": 2, "cell": {"a": 4.112, "c": 9.768}, "sites": [["Ba", "2c", 0.25, 0.25, 0.2941], ["Ir", "2a", 0.75, 0.25, 0], ["Si", "2c", 0.25, 0.25, 0.8764]], "relaxed_in": "r²SCAN+rVV10", "starting_structure": "a calculated one from the Open Quantum Materials Database"}, "values": {"magnetic_order": "antiferromagnetic", "kind_of_order_is_decided_in_this_method": true, "net_moment_μB_per_formula_unit": 0.0, "site_moments_μB": {"Ba": [0.05, -0.05]}, "list_of_orders": [{"order": "the ground state's order (spins opposed in none of the Ba–Ba pairs at 4.11 Å, none at 4.98 Å and all at 6.45 Å)", "energy_meV_per_magnetic_atom": -3.8}, {"order": "parallel spins", "energy_meV_per_magnetic_atom": 0}, {"order": "spins opposed in half of the Ba–Ba pairs at 4.11 Å, half at 4.98 Å and half at 6.45 Å", "energy_meV_per_magnetic_atom": 8.0}, {"order": "spins opposed in all of the Ba–Ba pairs at 4.11 Å, half at 4.98 Å and half at 6.45 Å", "energy_meV_per_magnetic_atom": 9.0}]}, "ground_state": {"method": "r²SCAN+rVV10", "program": "dft", "energy_above_hull_meV_per_atom": 0}, "notes_on_the_results": {"notes": ["By their coarse meshes of k-points, the list's energies can be several meV off.", "Spins are parallel out to 5.82 Å, and opposed in all of the Ba–Ba pairs at 6.44 Å and in none at 7.65 Å. Each spin is spread over several atoms or lies between them. The spin density's absolute value adds up to 0.36 μB per formula unit, and the moments within atomic spheres, without their signs, to 0.05. The state that counts as parallel spins has a net moment of 0.35 μB per formula unit. DFT often gives a metal weak moments that the real one lacks, so this one's may not be real.", "This is the lowest state found from 17 collinear starts. The list's distances and energies, per Ba, are from rougher runs with fewer k-points, on the structure relaxed from parallel spins. With the two compared states relaxed and with the full k-points, this state lies 1.5 meV per Ba below parallel spins. Most of the moment lies outside the spheres of the atoms that count as magnetic, so these energies aren't couplings between those atoms' spins. The list leaves out the starts that lost their opposed spins, or that were compared only on other k-points, and some higher states. On the structure relaxed from parallel spins, this order lies 1.5 meV per Ba below them with the full k-points, and 1.8 below them with a finer mesh.", "Its bands and formation energy have no values with spin–orbit coupling, since the run with it ended with other moments than the run without, which may or may not be the coupling's doing."]}}